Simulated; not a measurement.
{"formula": "Ba2Zn3F10", "space_group": "C2/m", "property": "effective masses", "method": {"name": "r²SCAN without spin–orbit coupling or phonons, as the bare bands' conductivity masses, averaged over each edge's carriers at 300 K", "program": "The DFT code and BoltzTraP2 26.3.1", "known_error": "We have no test on bands as narrow as its holes', whose masses depend strongly on the functional, and whose real carriers often hop as small polarons, while in our tests the electrons' masses of 12 semiconductors were 8% off HSE06's."}, "notes": ["A carrier's mass is the harmonic mean over directions.", "The distance to the next band is the least at one k-point, among the states within 0.1 eV of the edge.", "Coordinates of k are in the reciprocal axes of the conventional cell.", "The remaining notes are on the crystal's structure and ground state.", "The gap of a halide in r²SCAN is typically 25 to 35% too narrow, by our tests."], "structure": {"cell": {"a": 18.675, "b": 5.997, "c": 7.841, "beta": 111.48}, "sites": [["Ba", "4i", 0.1151, 0, 0.7206], ["Ba", "4i", 0.2197, 0, 0.314], ["Zn", "4g", 0, 0.2426, 0], ["Zn", "4i", 0.3238, 0, 0.9789], ["Zn", "4i", 0.4258, 0, 0.5468], ["F", "4e", 0.25, 0.25, 0], ["F", "4h", 0, 0.2754, 0.5], ["F", "4i", 0.0153, 0, 0.1868], ["F", "4i", 0.2628, 0, 0.7145], ["F", "4i", 0.3653, 0, 0.253], ["F", "4i", 0.4802, 0, 0.8188], ["F", "8j", 0.1123, 0.2365, 0.0314], ["F", "8j", 0.1495, 0.2597, 0.4751]], "relaxed_in": "r²SCAN", "starting_structure": "a calculated one from the Materials Project"}, "values": {"electron_mass_mₑ": 0.53, "electron_masses_by_direction_mₑ": {"normal to the ab plane": 0.52, "along b": 0.52, "along a": 0.56}, "electron_density_of_states_mass_mₑ": 0.52, "effective_density_of_conduction_states_at_300_K_per_cm3": 9.5e+18, "conduction_bottom_at": "Γ", "distance_to_the_next_conduction_band_eV": 1.86, "hole_mass_mₑ": 10, "hole_masses_by_direction_mₑ": {"at 31° from the normal to the ab plane": 6.6, "at 12° from [10−1]": 14, "along b": 16}, "hole_density_of_states_mass_mₑ": 15, "effective_density_of_valence_states_at_300_K_per_cm3": 1.5e+21, "valence_top_at": "near k = (1, 0.22, −0.33)", "distance_to_the_next_valence_band_eV": 0.0}, "ground_state": {"method": "r²SCAN", "program": "dft", "energy_above_hull_meV_per_atom": 0, "magnetic_order": "none"}, "run_times": {"this_property": ["r²SCAN single point with band energies, 5 runs (30 atoms, 24 k-points): from 14 s (bands at 43 k-points) to 71 s (bands at 320 k-points) on 16 vCPUs (AMD EPYC), summing to 3.8 min.", "r²SCAN single point with band energies (30 atoms, 24 k-points, bands at 1 k-point): 16 s on 4 vCPUs (AMD EPYC).", "BoltzTraP2, band interpolation and Boltzmann transport (30 atoms, 6 bands, 552 irreducible k-points): 4 s on 4 vCPUs (AMD EPYC).", "Together these used 62 vCPU-minutes."]}}